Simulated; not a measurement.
{"formula": "YBi2SbO8", "space_group": "Cmmm", "property": "optical response and colour of a metal", "method": {"name": "r²SCAN", "program": "dft", "known_error": "In our tests on 21 metals, its reflectance near 633 nm missed the measured one by 4 percentage points in the median, but by 19 to 28 in copper, TiN and AuAl₂, and in an earlier test by 38 in VN."}, "notes": ["The spectrum is that of independent particles, without local fields or spin–orbit coupling. The free electrons' damping isn't calculated, but taken as 0.1 eV. The transitions between bands are smeared by 0.1 eV, and their lifetimes, which would smooth peaks and dips, are left out.", "A reflectance is a flat surface's at normal incidence, and the colour is that of its mirror reflection in daylight. They and ε are means over polarisations. The film is free-standing and has that mean ε, and the sunlight is AM1.5G. The sphere is far smaller than the wavelength, and a value for a range is a mean over photon energy.", "The lowest plasmon is taken as the first energy at which ε₁ rises through zero with an ε₂ under 2, or under 5 if that zero is sharp. The strongest peak of energy loss can lie far higher."], "caution": "The crystal's structure or ground state is in some doubt; see the notes after the results.", "structure": {"cell": {"a": 7.032, "b": 7.067, "c": 6.885}, "sites": [["Y", "2a", 0, 0, 0], ["Bi", "4l", 0, 0.5, 0.2548], ["Sb", "2d", 0, 0, 0.5], ["O", "4i", 0, 0.3158, 0], ["O", "4j", 0, 0.2859, 0.5], ["O", "8o", 0.1836, 0, 0.2779]], "relaxed_in": "r²SCAN", "starting_structure": "a calculated one from the Alexandria database"}, "values": {"unscreened_plasma_energy_of_free_electrons_eV": 2.0, "least_unscreened_plasma_energy_over_polarisations_eV": 0.84, "polarisation_of_plasmon_and_onset": "along c", "lowest_plasmon_eV": 1.55, "interband_onset_eV": null, "width_of_clear_window_above_plasmon_eV": 0.56, "reflectance_percent": {"450 nm": 18, "550 nm": 17, "633 nm": 13, "650 nm": 12}, "permittivity_at_633_nm": {"ε1": 4.6, "ε2": 0.22}, "interband_ε2": {"0.5 eV": 6.5, "0.75 eV": 10, "1 eV": 2.0, "1.25 eV": 0.27, "1.5 eV": 0.02, "2 eV": 0.26, "3 eV": 3.7, "5 eV": 2.7}, "colour_CIELAB": {"L*": 47, "a*": -4, "b*": -4, "C*": 5}, "sunlight_absorbed_by_an_opaque_piece_percent": 75, "daylight_through_a_10_nm_film_percent": 84, "width_of_hyperbolic_range_eV": 0.51, "absorption_of_a_small_sphere_in_water_um2_per_um3": {"400 to 700 nm": 5.9, "700 to 1350 nm": 12}, "mean_interband_ε2_from_800_to_2500_nm": 3.6}, "ground_state": {"method": "r²SCAN", "program": "dft", "energy_above_hull_meV_per_atom": 103, "magnetic_order": "none"}, "notes_on_the_results": {"notes": ["The free electrons' plasma energy is 2.00 eV (2.2 along a, 0.8 along b and 2.5 along c). The plasmon is given for light polarised along c, where the crystal conducts best. With the transitions between bands, the lowest plasmon lies at 1.55 eV, where that polarisation's ε₁ rises through zero and ε₂, with the free electrons' part, is 0.21. By axis, the lowest plasmons are: 1.13 eV along a, none under 8 eV (a zero at 0.26 eV is too damped) along b and 1.55 eV along c.", "Up to 8 eV, the mean ε₂ of the transitions between bands has local peaks of 9.9 at 0.7 eV, 3.6 at 3.0 eV and 4.4 at 5.5 eV. For light polarised along c, the ε₂ of the transitions between bands is already over 1 at 0.3 eV, the lowest energy that is looked at, so no onset is given. But it falls under 1 higher up. Counting only energies below 5 eV, it stays there longest from 3.30 eV, and that stretch ends at 4.43 eV. It stays under 1 from the plasmon up to 2.11 eV, which is a clear window of 0.56 eV.", "At 633 nm, depending on the polarisation, it reflects 14% along a, 17% along b and 8% along c, a contrast of 9 points.", "Between 0.5 and 5 eV, a small sphere of it in water absorbs with its most prominent peak at 1.29 eV, where its cross-section for each volume is 63 μm² per μm³ and ε is −3.4 + 0.69i for the polarisation that absorbs most. The sphere's plasmon needs ε₁ near −3.5 and a small ε₂.", "From 1.01 eV to 1.52 eV the crystal is hyperbolic: ε₁ is negative for one polarisation and positive for another, and in both larger in size than ε₂. The loss matters least at 1.36 eV, where ε is 2.0 + 0.23i along a, 3.9 + 0.08i along b and −2.2 + 0.42i along c. Its lower end is set by the positive ε₁, and just beyond it ε is 1.3 + 1.3i along b. Its upper end is set by the negative ε₁, and just beyond it ε is −0.14 + 0.21i along c.", "The remaining notes are on the crystal's structure and ground state.", "By the formula's charges, its Bi has a partly filled s shell, so in the real crystal those ions may split into two valences and open a gap. In our tests BaBiO₃, SrBiO₃ and BiO₂ were metals with one Bi site, but had gaps in lower forms with two."]}, "run_times": {"this_property": ["r²SCAN single point with independent-particle optics (12 atoms, 360 k-points, 180-point k-mesh for the optics, 111 bands, k·p interpolation between the k-points): 96 s on 4 vCPUs (AMD EPYC)."]}}